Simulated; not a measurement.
{"formula": "CoNi2Zn8", "space_group": "Immm", "property": "relaxed structure and formation energy", "method": {"name": "r²SCAN", "program": "our DFT code", "known_error": "On magnetic metals in our tests, it missed measured formation enthalpies by 0.08 eV per atom and volumes by 2% on average. Its competing phases and elements may have used any of our builds. Put on one zero, their energies agreed within 0.13 meV per atom in nine of ten, but about one magnetic run in fifty ended in another state."}, "notes": ["A learned potential took the relaxation's first steps, and DFT finished it. No distortion of lower symmetry was looked for, except any that an order of spins or orbitals brings, so the crystal may be unstable against one.", "The hull is built from a list of measured and predicted phases of these elements, in the same method. Most of those were relaxed by a learned potential and then loosely by DFT, which in a few left the potential's cell as it was.", "In our tests the cohesive energies of 22 transition metals missed by 0.4 eV per atom on average, and a compound carries its elements' errors in proportion.", "The states at the Fermi level are averaged over about 0.1 eV.", "A label such as Zn1 counts that element's sites, in the structure's order.", "The formation energy is relative to ferromagnetic fcc Co (lower in r²SCAN than its usual form), ferromagnetic fcc Ni and hcp Zn.", "Our list of phases has no other structure of this formula, so none was compared.", "r²SCAN puts the magnetic metals Cr, Fe and Co too low in energy beside many of their compounds, so one that has been made can seem unstable, most of all where that element is among its competing phases. In our tests, the formation energies of CoSb, Co₂P, Zr₂Co, HfCo₂, FeGe, FeSi and Cr₃Si lay about 0.1 to 0.2 eV per atom above measured ones, but those of Pt's alloys with Cr or Fe (CrPt₃, FePt, FePt₃ and Fe₃Pt) lay about as far below.", "r²SCAN can give a metal moments that are too large, or that the real one lacks, and can choose the wrong order."], "values": {"formation_energy_eV_per_atom": -0.114, "energy_above_hull_meV_per_atom": 58, "cohesive_energy_eV_per_atom": 2.46, "band_gap_eV": 0.0, "states_at_fermi_level_per_eV_per_atom": 0.25, "unenhanced_sommerfeld_coefficient_mJ_per_K2_per_mol_of_atoms": 0.59, "density_g_per_cm3": 8.18, "volume_Å3_per_atom": 12.91, "magnetic_order": "antiferromagnetic", "kind_of_order_is_decided_in_this_method": true, "net_moment_μB_per_formula_unit": 0.0, "dimensions_of_bonding": 3, "is_polar": false, "nearest_neighbours_Å": {"Ni–Zn": 2.48, "Zn–Zn": 2.49, "Co–Zn": 2.51}, "neighbours": {"Co": "12 Zn (4 at 2.51, 4 at 2.58 and 4 at 2.81 Å) [cuboctahedron]", "Ni": "10 Zn at 2.48 to 2.60 Å", "Zn1": "7 Zn (1 at 2.49, 4 at 2.57 and 2 at 2.60 Å), 2 Ni at 2.60 Å and 2 Co at 2.81 Å", "Zn2": "2 Ni at 2.54 Å, 2 Co at 2.58 Å and 8 Zn (2 at 2.60, 2 at 2.61 and 4 at 2.74 Å) [distorted cuboctahedron]", "Zn3": "3 Ni (2 at 2.48 and 1 at 2.49 Å), 1 Co at 2.51 Å and 6 Zn at 2.57 to 2.74 Å"}, "shortest_distances_of_other_pairs_Å": {"Co–Ni": 3.25, "Ni–Ni": 3.92, "Co–Co": 3.95}, "lowest_mixture_of_other_formulas": [{"formula": "Ni16Zn53", "space_group": "Cmce", "share_of_atoms": 0.784, "formation_energy_eV_per_atom": -0.201, "structure_is_from": "the Materials Project"}, {"formula": "Co2Zn3", "space_group": "P4_132", "share_of_atoms": 0.208, "formation_energy_eV_per_atom": -0.069, "structure_is_from": "our own calculations"}, {"formula": "Co", "share_of_atoms": 0.008}], "energy_above_that_mixture_meV_per_atom": 58}, "structure": {"cell": {"a": 3.953, "b": 6.491, "c": 11.065}, "sites": [["Co", "2a", 0, 0, 0], ["Ni", "4i", 0, 0, 0.2936], ["Zn", "4h", 0, 0.1915, 0.5], ["Zn", "4j", 0.5, 0, 0.1494], ["Zn", "8l", 0, 0.292, 0.1483]], "relaxed_in": "r²SCAN", "before_relaxation": {"source": "a calculated one from the Alexandria database", "space_group": "Immm", "cell": {"a": 4.023, "b": 6.554, "c": 11.183}, "sites": [["Co", "2a", 0, 0, 0], ["Ni", "4i", 0, 0, 0.2942], ["Zn", "4h", 0, 0.1944, 0.5], ["Zn", "4j", 0.5, 0, 0.149], ["Zn", "8l", 0, 0.2903, 0.1465]]}}, "repeats": [{"of": "relaxation and ground state", "report": ["VASP relaxed CoNi₂Zn₈ again in r²SCAN, from our DFT code's structure but with its own starting spins, with VASP's own PAW files and energies of the elements. Our DFT code's values are in brackets.", "It has space group Immm, with a = 3.961 Å (3.953 Å), b = 6.477 Å (6.491 Å), c = 11.080 Å (11.065 Å), and no atom shifted by more than 0.006 Å within the cell.", "Formation energy: −0.111 eV per atom (−0.114).", "Volume: 12.92 Å³ per atom (12.91).", "Gap: 0.00 eV (0.00).", "Net moment: 1.34 μB per formula unit (0.00).", "Largest site moment: 1.40 μB (1.38).", "Magnetism: undecided, since the lowest states are too close to rank with confidence. One has opposed spins and no net moment, and the results here are for another, which is ferromagnetic, with a net moment of 1.34 μB per formula unit (μ₀M = 0.110 T). The moments within atomic spheres, whose radii are about 0.4 of each atom's shortest bond and so grow with it, are Co 1.40, Ni 0.05 μB.", "No state is clearly lower than this one, of those found from seven collinear starts. On the structure relaxed from parallel spins, rougher runs with fewer k-points give the states these energies in meV per Co, by the share of Co–Co pairs that are opposed: parallel, 0; none at 3.95 Å, none at 6.49 Å and all at 6.72 Å, +0.2; half at 3.95 Å, none at 6.49 Å and 1/4 at 6.72 Å, +2.2; none at 3.95 Å, all at 6.49 Å and half at 6.72 Å, +5.2; all at 3.95 Å, none at 6.49 Å and half at 6.72 Å, +18.4. With each relaxed and with the full k-points, the best other state (half at 3.95 Å, none at 6.49 Å and 1/4 at 6.72 Å) lies 1.1 meV per Co lower. That is within these runs' error, and here parallel spins are shown. The list leaves out further states, from +26 up."], "run_times": {"this_calculation": ["The learned potential PET-OMat, finite-difference Hessian to precondition DFT's relaxation, 5 runs: from 7 s (11 atoms) to 14 s (44 atoms) on 4 vCPUs, summing to 54 s."]}}], "run_times": {"relaxation_and_ground_state": ["The learned potential PET-OMat, first guess at the structure, which DFT may not use (11 atoms): 13 s on 4 vCPUs (AMD EPYC).", "Our DFT code, r²SCAN single point, 5 runs (11 atoms): from 12 s (240 k-points, light settings) to 28 s (324 k-points, spin-polarised, light settings) on 4 vCPUs (AMD EPYC), summing to 97 s.", "Our DFT code, r²SCAN single point, 10 runs (spin-polarised): from 9 s (11 atoms, 360 k-points, light settings) to 54 s (22 atoms, 384 k-points) on 16 vCPUs (AMD EPYC), summing to 4.5 min.", "Our DFT code, r²SCAN relaxation, 3 runs (spin-polarised): from 28 s (11 atoms, 300 k-points, 8 steps) to 74 s (22 atoms, 384 k-points, 4 steps) on 16 vCPUs (AMD EPYC), summing to 2.8 min.", "Our DFT code, r²SCAN single point with band energies (22 atoms, 384 k-points, bands at 232 k-points, spin-polarised): 1.8 min on 16 vCPUs (AMD EPYC).", "Together these used 2.6 vCPU-hours."]}}